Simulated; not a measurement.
{"formula": "Rb2LiHgBr5", "space_group": "Cmc2_1", "property": "Bader charges", "method": {"name": "r²SCAN+rVV10, with Bader's analysis of the density", "program": "our DFT code", "known_error": "In our tests on over 100 crystals, our DFT code's and VASP's mean charges of an element differed by 0.01 e in the median, and by about 0.3 e at most, in perchlorates, where our DFT code's match a calculation with all the electrons."}, "notes": ["Sites are numbered by element in the order of the structure's list, and are given only where an element's atoms differ by 0.05 e or more.", "A Bader charge is not an oxidation state: in a salt it's usually smaller, and in an alloy it also counts how the atoms share the space.", "Our own script averages the atoms' charges, and gives any maximum of the density on a bond between two like atoms of a non-metal or metalloid to those atoms.", "The values leave out spin–orbit coupling.", "The remaining notes are on the crystal's structure and ground state.", "The gap of a halide in r²SCAN+rVV10 is typically 25 to 35% too narrow, by our tests."], "structure": {"cell": {"a": 4.449, "b": 19.137, "c": 13.49}, "sites": [["Rb", "4a", 0, 0.1124, 0], ["Rb", "4a", 0, 0.1288, 0.3843], ["Li", "4a", 0, 0.432, 0.255], ["Hg", "4a", 0, 0.209, 0.6724], ["Br", "4a", 0, 0.0667, 0.66], ["Br", "4a", 0, 0.288, 0.0349], ["Br", "4a", 0, 0.3064, 0.3219], ["Br", "4a", 0, 0.3466, 0.6903], ["Br", "4a", 0, 0.5008, 0.4071]], "relaxed_in": "r²SCAN+rVV10", "starting_structure": "a calculated one from the Alexandria database"}, "values": {"mean_charges_e": {"Rb": 0.84, "Li": 0.9, "Hg": 0.77, "Br": -0.67}, "charges_of_unlike_sites_e": {"Br1": -0.67, "Br2": -0.59, "Br3": -0.67, "Br4": -0.58, "Br5": -0.84}, "mean_basin_volumes_Å3": {"Rb": 27.9, "Li": 3.9, "Hg": 21.9, "Br": 40.8}}, "ground_state": {"method": "r²SCAN+rVV10", "program": "our DFT code", "energy_above_hull_meV_per_atom": 16, "magnetic_order": "none"}, "run_times": {"this_property": ["Our DFT code, r²SCAN+rVV10 single point with Bader charges (18 atoms, 80 k-points): 23 s on 16 vCPUs (Intel Xeon)."]}}